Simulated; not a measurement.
{"formula": "BiGa2RuO8", "space_group": "Cmmm", "property": "effective masses", "method": {"name": "r²SCAN without spin–orbit coupling or phonons, as the bare bands' conductivity masses, averaged over each edge's carriers at 300 K", "program": "The DFT code and BoltzTraP2 26.3.1"}, "notes": ["A carrier's mass is the harmonic mean over directions.", "The distance to the next band is the least at one k-point, among the states within 0.1 eV of the edge.", "Spin–orbit coupling on its heavy atoms can change the masses markedly.", "The moments are held in their order, which a real crystal may have lost at 300 K. Another order, even of nearly the same energy, can halve or double a heavy mass.", "Values are capped at 50 mₑ. A heavier mass is only rough, and the interpolation's noise can make it far too light.", "The remaining notes are on the crystal's structure and ground state.", "The magnetic orders were compared without spin–orbit coupling, which is strong on Ru, and can change which is lowest.", "r²SCAN can choose the wrong magnetic order, or give one to a crystal that really has none."], "caution": "Some of these results are doubtful; see the notes after them.", "structure": {"cell": {"a": 6.454, "b": 6.513, "c": 6.286}, "sites": [["Bi", "2a", 0, 0, 0], ["Ga", "4l", 0, 0.5, 0.2533], ["Ru", "2d", 0, 0, 0.5], ["O", "4g", 0.3192, 0, 0], ["O", "4h", 0.2939, 0, 0.5], ["O", "8n", 0, 0.2005, 0.2694]], "relaxed_in": "r²SCAN", "starting_structure": "a calculated one from the Alexandria database"}, "values": {"electron_mass_mₑ": 5.7, "electron_masses_by_direction_mₑ": {"along a": 3.5, "along b": 4.3, "along c": "over 50"}, "electron_density_of_states_mass_mₑ": 9.9, "effective_density_of_conduction_states_at_300_K_per_cm3": 7.9e+20, "distance_to_the_next_conduction_band_of_its_spin_eV": 0.37, "hole_mass_mₑ": 2.7, "hole_masses_by_direction_mₑ": {"along a": 1.3, "along b": 5.2, "along c": 6.7}, "hole_density_of_states_mass_mₑ": 6.8, "effective_density_of_valence_states_at_300_K_per_cm3": 4.5e+20, "distance_to_the_next_valence_band_of_its_spin_eV": 0.12}, "ground_state": {"method": "r²SCAN", "program": "dft", "energy_above_hull_meV_per_atom": 61, "magnetic_order": "antiferromagnetic"}, "notes_on_the_results": {"notes": ["Electrons: 3.50 mₑ along a, 4.33 along b and 80 along c, with a harmonic mean of 5.67. Their density-of-states mass, with all bands and valleys, is 9.95 mₑ. At the edge's own wavevector, the next band of its spin lies 0.39 eV higher. Among the states within 0.1 eV of the edge, that vertical distance falls to about 0.37 eV.", "HSE06 puts a band edge in another valley, so the masses may differ from these.", "The gap of these bands, 0.37 eV, is well under HSE06's, 1.44, but HSE06 can overstate the gaps of such compounds, so either may be the nearer.", "The real crystal may be a metal, without these band edges.", "The magnetic cell is twice as large as the crystal's primitive cell. That folds the bands, so the next band can be the same one, brought from another wavevector.", "The remaining notes are on the crystal's structure and ground state.", "Without a U, the gap in r²SCAN of a compound with moments on an open d shell can be several times too narrow."], "on_the_method": {"known_error": "We have no test on magnets or on bands as narrow as its electrons', whose masses depend strongly on the functional, and whose real carriers often hop as small polarons."}}, "run_times": {"this_property": ["r²SCAN single point with band energies, 7 runs (24 atoms, 128 k-points, spin-polarised): from 7 s (bands at 14 k-points) to 99 s (bands at 320 k-points) on 16 vCPUs (AMD EPYC), summing to 5.2 min.", "BoltzTraP2, band interpolation and Boltzmann transport (24 atoms, 10 bands, 539 irreducible k-points): 17 s on 4 vCPUs (AMD EPYC).", "Together these used 84 vCPU-minutes."]}}